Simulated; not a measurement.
{"formula": "NiPd3", "space_group": "Pnnm", "property": "magnetic moments under pressure", "method": {"name": "r²SCAN, from cells of slightly less and more volume with the shape and atoms relaxed, at 0 K", "program": "dft", "known_error": "In our tests of r²SCAN on three strongly magnetic metals, the net moment's fall with pressure was within 12% of the measured one in two of them, but three times too small in YFe₂, and in 29 crystals whose d ln m/d ln V was 1 or more, another meta-GGA found no magnetic order in half, and typically differed by a factor of two in the rest."}, "notes": ["The remaining notes are on the crystal's structure and ground state.", "r²SCAN can give a metal moments that are too large, or that the real one lacks, and can choose the wrong order."], "values": {"log_moment_slope_with_log_volume": 0.08, "hydrostatic_bulk_modulus_GPa": 178}, "structure": {"cell": {"a": 4.66, "b": 8.851, "c": 2.745}, "sites": [["Ni", "2a", 0, 0, 0], ["Pd", "2c", 0, 0.5, 0], ["Pd", "4g", 0.3609, 0.2604, 0]], "relaxed_in": "r²SCAN", "starting_structure": "a calculated one from the Alexandria database"}, "ground_state": {"method": "r²SCAN", "program": "dft", "energy_above_hull_meV_per_atom": 33, "magnetic_order": "ferromagnetic"}, "notes_on_the_results": {"notes": ["With 2% less and more volume (steps of 0.02 in ln V), and the shape and atoms relaxed, in the same magnetic order, the pressure changes by +3.75 and −3.37 GPa, which is a bulk modulus of 178 GPa. Each 1% of volume changes a by 0.35%, b by 0.33% and c by 0.33%.", "The integral of the spin density's size, which is 0.58 μB per atom, changes by −0.18% when squeezed and by +0.13% when stretched, so d ln m/d ln V is 0.08. The net moment changes by −0.002 and +0.001 μB per formula unit.", "The remaining notes are on the crystal's structure and ground state.", "The crystal's relaxation began in space group Imm2 with 4 atoms in the primitive cell, and didn't keep that symmetry.", "The crystal lies 33 meV per atom above another structure of this formula, one built by analogy with a form of NiPdPt₂, in space group P4/mmm."]}, "run_times": {"this_property": ["r²SCAN relaxation in a fixed cell, 8 runs (16 atoms, 364 k-points, spin-polarised): from 93 s (1 step) to 3.8 min (3 steps) on 16 vCPUs (Intel Xeon), summing to 20 min."]}}